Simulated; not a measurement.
{"formula": "Ag3PO4", "space_group": "P-43n", "property": "relaxed structure and ground state", "method": {"name": "rev-vdW-DF2", "program": "VASP 6.6.1", "in_general": "The crystal is relaxed with density functional theory in VASP, a plane-wave PAW code, using rev-vdW-DF2, a nonlocal van der Waals functional, with spin. DFT starts from a learned potential's guess (PET-MAD or PET-OMat) where that lies near the starting structure, and from the starting structure too where the guess goes far. A few collinear magnetic orders are tried wherever a moment survives, and the relaxation keeps the starting symmetry unless such an order lowers it. All this is at 0 K, for perfectly ordered crystals, without zero-point energy, spin–orbit coupling or a Hubbard U. VASP gives the energies, forces and stresses, and our own optimiser moves the atoms and the cell, with the stress corrected for the finite cutoff."}, "structure": {"cell": {"a": 6.038}, "sites": [["Ag", "6c", 0.25, 0.5, 0], ["P", "2a", 0, 0, 0], ["O", "8e", 0.1496, 0.1496, 0.1496]], "relaxed_in": "rev-vdW-DF2", "starting_structure": "a measured one from the Crystallography Open Database", "before_relaxation": {"space_group": "P-43n", "cell": {"a": 6.026}, "sites": [["Ag", "6c", 0.25, 0.5, 0], ["P", "2a", 0, 0, 0], ["O", "8e", 0.1486, 0.1486, 0.1486]]}}, "values": {"volume_Å3_per_atom": 13.76, "density_g_per_cm3": 6.32, "formation_energy_eV_per_atom": -1.119, "band_gap_eV": 0.14, "least_direct_gap_eV": 0.26, "magnetic_order": "none"}, "measured": ["Measured at an unlisted temperature: a = 6.026 Å (Masse et al., Zeitschrift für Kristallographie 144, 76, 1976; COD 1007043). The relaxed volume is 0.6% larger. In the measured cell, the relaxed fractional coordinates put every atom within 0.01 Å of its measured place."], "notes_on_the_results": {"notes": ["Relaxed Ag₃PO₄: space group P-43n, 16 atoms in the primitive cell, 13.76 Å³ per atom, 6.32 g/cm³", "Neighbours: Ag has 4 O at 2.38 Å and 2 Ag at 3.02 Å [AgO₄, with angles of 94 and 150°]. P has 4 O at 1.56 Å. O has 1 P at 1.56 Å and 3 Ag at 2.38 Å.", "Formation energy: −1.119 eV per atom, from fcc Ag (space group Fm-3m), black P (space group Cmce; measured enthalpies start from red P or else from white P, which lies higher) and O₂ molecules.", "Magnetism: no moments. No lower state came from starting with parallel or opposed spins.", "Band gap (rev-vdW-DF2): 0.14 eV, indirect, from M to Γ. The least direct gap is 0.26 eV, at Γ."]}, "run_times": {"this_calculation": ["VASP, rev-vdW-DF2 single point, 5 runs (16 atoms): from 32 s (3×3×3 k-mesh, spin-polarised, light settings) to 73 s (54 k-points, spin-polarised, light settings) on 32 vCPUs, summing to 3.9 min.", "The learned potential PET-OMat, finite-difference Hessian to precondition DFT's relaxation (16 atoms): 10 s on 4 vCPUs (AMD EPYC).", "VASP, rev-vdW-DF2 relaxation (16 atoms, 54 k-points, 3 steps): 2.6 min on 32 vCPUs (AMD EPYC).", "VASP, rev-vdW-DF2 single point with band energies (16 atoms, 5×5×5 k-mesh, bands at 42 k-points): 96 s on 32 vCPUs (Intel Xeon).", "Together these used 4.3 vCPU-hours."]}}